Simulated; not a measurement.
{"formula": "CdSe", "space_group": "P6_3/m", "property": "effective masses", "method": {"name": "r²SCAN+rVV10 without spin–orbit coupling or phonons, as the bare bands' conductivity masses, averaged over each edge's carriers at 300 K", "program": "The DFT code and BoltzTraP2 26.3.1", "known_error": "In our tests against HSE06 with spin–orbit coupling, r²SCAN's mean masses were 8% off for the electrons of 12 semiconductors and 13% off for the holes of nine, which were mostly too light."}, "notes": ["A carrier's mass is the harmonic mean over directions.", "The distance to the next band is the least at one k-point, among the states within 0.1 eV of the edge.", "The remaining notes are on the crystal's structure and ground state.", "The gap in r²SCAN+rVV10 is typically 20 to 30% too narrow, by our tests."], "caution": "The crystal's structure or ground state is in some doubt; see the notes after the results.", "structure": {"cell": {"a": 10.439, "c": 4.421}, "sites": [["Cd", "6h", 0.0764, 0.4142, 0.25], ["Se", "6h", 0.0858, 0.6795, 0.25]], "relaxed_in": "r²SCAN+rVV10", "starting_structure": "a calculated one from the Alexandria database"}, "values": {"electron_mass_mₑ": 0.16, "electron_masses_by_direction_mₑ": {"in the ab plane": 0.17, "along c": 0.13}, "electron_density_of_states_mass_mₑ": 0.15, "effective_density_of_conduction_states_at_300_K_per_cm3": 1.5e+18, "conduction_bottom_at": "Γ", "distance_to_the_next_conduction_band_eV": 1.66, "hole_mass_mₑ": 0.62, "hole_masses_by_direction_mₑ": {"in the ab plane": 1.9, "along c": 0.26}, "hole_density_of_states_mass_mₑ": 0.93, "effective_density_of_valence_states_at_300_K_per_cm3": 2.2e+19, "valence_top_at": "Γ", "distance_to_the_next_valence_band_eV": 0.12}, "measured": ["Measured on CdSe (P63mc): electron mass 0.13 m_e (at Γ).", "Measured on CdSe (P63mc): electron mass 0.13 m_e (in the basal plane, polaron mass, B parallel to c, cyclotron resonance).", "Measured on CdSe (wurtzite, P63mc): electron mass 0.13 m_e (along c).", "Measured on CdSe (phase not stated): electron mass 0.13 m_e (4 K).", "Measured on CdSe (P63mc): electron mass 0.12 m_e (in the basal plane, magnetophonon effect).", "Measured on CdSe (wurtzite, P63mc): electron mass 0.13 m_e (300 K).", "Measured on CdSe (wurtzite, P63mc): electron mass 0.13 m_e (in the basal plane, exciton Zeeman spectra).", "Measured on CdSe (P63mc): hole mass 0.6 m_e.", "Measured on CdSe (P63mc): hole mass 0.45 m_e (in the basal plane).", "Measured on CdSe (P63mc): hole mass 1.1 m_e (along c).", "Measured on CdSe (P63mc): hole mass 0.6 m_e (density-of-states).", "Measured on CdSe (hexagonal (C6v), P63mc): hole mass 1.1 m_e (single crystal, along c, A band)."], "ground_state": {"method": "r²SCAN+rVV10", "program": "dft", "energy_above_hull_meV_per_atom": 130, "magnetic_order": "none"}, "notes_on_the_results": {"notes": ["The remaining notes are on the crystal's structure and ground state.", "The crystal lies 130 meV per atom above another structure of this formula, a measured one (COD 9016056) in space group P6_3mc."]}, "run_times": {"this_property": ["r²SCAN+rVV10 single point with band energies, 6 runs (12 atoms, 45 k-points): from 8 s (bands at 24 k-points) to 28 s (bands at 320 k-points) on 16 vCPUs (AMD EPYC), summing to 99 s.", "BoltzTraP2, band interpolation and Boltzmann transport (12 atoms, 7 bands, 187 irreducible k-points): 14 s on 4 vCPUs (AMD EPYC).", "Together these used 27 vCPU-minutes."]}}